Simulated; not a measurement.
{"formula": "Al5Sb3Te3", "space_group": "Pmm2", "property": "Seebeck coefficient against doping and temperature", "of": {"carriers": "holes"}, "method": {"name": "Boltzmann equation at a constant relaxation time, on HSE06's bands with spin–orbit coupling, as our own script fitted them to its levels and r²SCAN's", "program": "The DFT code and BoltzTraP2 26.3.1", "known_error": "In our only tests with gaps over 1 eV in r²SCAN, on three oxides and TiCoSb, whose gaps reach 2.2 eV, it fell short of all 14 measured coefficients, typically by a third. Our checks add no k-points between the lines that a note describes, so a value can occasionally be off by several times what they show, above all where many bands cross near an edge, as in a supercell."}, "notes": ["Each mass is that of one parabolic band with as many holes and the same conductivity or Seebeck coefficient.", "While one sign of carrier conducts, the coefficient depends on how the relaxation time changes with energy, and not on its length. The second set of values has scattering in proportion to the density of states, which in doped crystals missed measurements by more, nearly always falling short, and sometimes had the wrong sign.", "The highest power factor is sought among the dopings of 10¹⁷ to 10²¹ per cm³ that give the coefficient the carriers' own sign, and leave the Fermi level within 0.5 eV of the gap.", "Doping only moves the Fermi level in the static crystal's bands, which is crude at 10²¹ per cm³. Phonon drag and polarons are left out, and whether the crystal can be so doped or so heated isn't calculated.", "The remaining notes are on the crystal's structure and ground state.", "Without spin–orbit coupling, a narrow gap in r²SCAN+rVV10 of a compound of Sb, Te, Hg or Tl can be too wide as well as too narrow."], "caution": "Some of these results are doubtful; see the notes after them.", "structure": {"cell": {"a": 4.283, "b": 12.847, "c": 6.114}, "sites": [["Al", "1a", 0, 0, 0], ["Al", "2g", 0, 0.342, 0.0114], ["Al", "2h", 0.5, 0.1699, 0.5034], ["Sb", "1c", 0.5, 0, 0.2555], ["Sb", "2g", 0, 0.1724, 0.7588], ["Te", "1b", 0, 0.5, 0.757], ["Te", "2h", 0.5, 0.3457, 0.2786]], "relaxed_in": "r²SCAN+rVV10", "starting_structure": "a calculated one from the Alexandria database"}, "values": {"net_doping_per_cm3": [1e+18, 1e+19, 1e+20, 1e+21], "seebeck_coefficient_microvolt_per_K": {"300 K": [496, 300, 116, 13], "600 K": [571, 374, 181, 37], "900 K": [615, 417, 222, 64]}, "seebeck_coefficient_with_scattering_by_density_of_states_microvolt_per_K": {"300 K": [451, 259, 95, 21], "600 K": [537, 340, 150, 26], "900 K": [580, 383, 189, 41]}, "seebeck_coefficient_by_axis_microvolt_per_K": {"a": {"300 K": [500, 303, 118, 15], "600 K": [575, 378, 185, 37], "900 K": [619, 421, 226, 59]}, "b": {"300 K": [null, null, null, null], "600 K": [null, null, null, null], "900 K": [null, null, null, null]}, "c": {"300 K": [488, 292, 107, -25], "600 K": [552, 354, 158, 14], "900 K": [586, 389, 191, 72]}}, "conductivity_over_relaxation_time_1e18_per_ohm_m_s": {"300 K": [0.041, 0.4, 3.7, 22], "600 K": [0.035, 0.35, 3.3, 21], "900 K": [0.031, 0.31, 3.0, 21]}, "conductivity_over_relaxation_time_by_axis_1e18_per_ohm_m_s": {"a": {"300 K": [0.1, 1.0, 9.3, 62], "600 K": [0.089, 0.89, 8.5, 59], "900 K": [0.081, 0.81, 7.8, 57]}, "b": {"300 K": [null, null, null, null], "600 K": [null, null, null, null], "900 K": [null, null, null, null]}, "c": {"300 K": [0.02, 0.2, 1.7, 3.7], "600 K": [0.016, 0.16, 1.4, 4.2], "900 K": [0.013, 0.12, 1.1, 4.8]}}, "undoped_seebeck_coefficient_microvolt_per_K": {"900 K": -357}, "undoped_seebeck_coefficient_with_scattering_by_density_of_states_microvolt_per_K": {"900 K": -312}, "undoped_seebeck_coefficient_by_axis_microvolt_per_K": {"a": {"900 K": -64}, "b": {"900 K": -1035}, "c": {"900 K": -660}}, "undoped_conductivity_over_relaxation_time_1e18_per_ohm_m_s": {"900 K": 0.0012}, "undoped_conductivity_over_relaxation_time_by_axis_1e18_per_ohm_m_s": {"a": {"900 K": 0.0021}, "b": {"900 K": 0.00056}, "c": {"900 K": 0.0008}}, "undoped_carriers_of_each_sign_per_cm3": {"900 K": 1.3e+16}, "fermi_level_below_the_valence_band_top_eV": {"300 K": [-0.08, -0.02, 0.06, 0.33], "600 K": [-0.23, -0.1, 0.03, 0.33], "900 K": [-0.39, -0.21, -0.01, 0.33]}, "conductivity_mass_in_electron_masses": {"300 K": [0.69, 0.7, 0.76, 1.3], "600 K": [0.8, 0.8, 0.85, 1.3], "900 K": [0.9, 0.9, 0.94, 1.3]}, "seebeck_mass_in_electron_masses": {"300 K": [1.0, 1.0, 0.93, 0.44], "600 K": [0.92, 0.91, 0.88, 0.62], "900 K": [0.86, 0.85, 0.84, 0.73]}, "highest_power_factor_over_relaxation_time_1e10_W_per_m_K2_s": {"300 K": 5.5, "600 K": 11, "900 K": 16}, "doping_at_that_power_factor_per_cm3": {"300 K": 5e+19, "600 K": 1e+20, "900 K": 2e+20}, "seebeck_coefficient_at_that_power_factor_microvolt_per_K": {"300 K": 166, "600 K": 166, "900 K": 170}, "gap_of_these_bands_eV": 1.43}, "ground_state": {"method": "r²SCAN+rVV10", "program": "dft", "energy_above_hull_meV_per_atom": 7, "magnetic_order": "none"}, "notes_on_the_results": {"notes": ["The bands are r²SCAN's, corrected by a fit to HSE06's own levels at 38 k-points. Near the edges the fit misses a point that is left out of it by about 4 meV, on average.", "The bands have a gap of 1.43 eV, against a gap of 1.15 eV in r²SCAN with spin–orbit coupling.", "The sums count the calculated bands' states within 1.2 eV of the band edges, with BoltzTraP2's limit on the Fermi function's argument (fd._FD_XMAX) set to 60. For the second set, our script finds the mean squared velocity at each energy in bins of 0.005 meV, on up to eight randomly shifted k-meshes.", "BoltzTraP2 interpolated the bands from 1,508 k-points that symmetry leaves distinct, and misses further points near the edges by about 1 meV. The crystal's lattice planes lie up to 12.8 Å apart, so each k-point near a band edge was put on a line of 16 across the zone, at right angles to those planes. As a check, the sums were repeated with lines of half as many, and with a Fourier series that is smoother from one line to the next, each time with other random shifts. That changes the given tables of Seebeck coefficients and conductivities by 1% or less, with a coefficient's size taken as at least 86 μV/K and at most 500. The values along an axis are null wherever it conducts under 2% as well as the best, since the fit's errors of a few meV can exceed the bands' own dispersion along it.", "The undoped values hang on the gap, and the coefficient above all on the assumption that electrons and holes have the same relaxation time. At 900 K they hold only for a perfect crystal, since a real one's defects can outnumber so few carriers. At 300 and 600 K so few carriers cross the gap that they aren't given.", "The values without an axis are for grains of all orientations side by side. It can conduct under 5% as well along b as it does at best, so the coefficient there is of little use, and a few carriers of the other sign can set it."]}, "run_times": {"this_property": ["r²SCAN single point, 2 runs (11 atoms): 6 s (30 k-points) and 12 s (120 k-points) on 4 vCPUs (AMD EPYC).", "r²SCAN single point with band energies, 3 runs (11 atoms, 30 k-points): from 13 s (bands at 32 k-points) to 35 s (bands at 72 k-points) on 4 vCPUs (Intel Xeon), summing to 62 s.", "r²SCAN+SOC single point with band energies, 9 runs (11 atoms, 30 k-points): from 11 s (bands at 8 k-points) to 56 s (bands at 118 k-points) on 16 vCPUs (AMD EPYC), summing to 4.6 min.", "Gaussian-process model of a hybrid's correction to the bands, 3 runs: 3 to 4 s each on 4 vCPUs (AMD EPYC), summing to 10 s.", "HSE06+SOC single point with band energies, 2 runs (11 atoms, 18 k-points, light settings): 1.8 min (bands at 12 k-points) and 4.5 min (bands at 18 k-points) on 16 vCPUs (AMD EPYC).", "r²SCAN+SOC single point with band energies, 9 runs (11 atoms, 30 k-points): from 91 s (bands at 123 k-points) to 3.5 min (bands at 124 k-points) on 16 vCPUs (Intel Xeon), summing to 21 min.", "BoltzTraP2, band interpolation and Boltzmann transport, 3 runs (11 atoms, 22 bands): from 36 s (1,508 irreducible k-points) to 42 s (853 irreducible k-points) on 4 vCPUs (AMD EPYC), summing to 1.9 min.", "Together these used 8.8 vCPU-hours."]}}